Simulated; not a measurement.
{"formula": "SrCa6La", "space_group": "C2/m", "property": "plasma frequency and Fermi velocity", "method": {"name": "r²SCAN", "program": "The DFT code and BoltzTraP2 26.3.1", "known_error": "In our tests on 28 metals, its plasma frequencies missed the measured ones by 13% in the median and were mostly too high, most of all in the magnets Fe and FeSn, at 1.7 and 2.6 times the measured."}, "notes": ["BoltzTraP2 interpolated the bands from 3782 irreducible k-points. The sums over the Fermi surface are at 300 K, without spin–orbit coupling, averaged over magnetic domains. The plasma frequency is Drude's, unscreened. All electrons are taken to have one mean free path λ, which isn't calculated. Correlations that make electrons heavier are left out.", "These are the figures of the magnetic order that is given, and can change much with that order.", "The remaining notes are on the crystal's structure and ground state.", "r²SCAN can give a metal moments that are too large, or that the real one lacks, and can choose the wrong order."], "caution": "The crystal's structure or ground state is in some doubt; see the notes after the results.", "values": {"plasma_frequency_eV": 1.25, "rms_fermi_velocity_1e5_m_per_s": 1.75, "resistivity_times_mean_free_path_1e-16_ohm_m2": 59.8, "lowest_plasma_frequency_eV": 1.16, "highest_plasma_frequency_eV": 1.32, "resistivity_times_mean_free_path_along_best_axis_1e-16_ohm_m2": 54.0, "resistivity_times_mean_free_path_along_worst_axis_1e-16_ohm_m2": 68.4}, "structure": {"cell": {"a": 12.597, "b": 5.692, "c": 11.073, "beta": 115.94}, "sites": [["Sr", "2a", 0, 0, 0], ["Ca", "4i", 0.2469, 0, 0.8649], ["Ca", "4i", 0.2527, 0, 0.3846], ["Ca", "4i", 0.4976, 0, 0.2587], ["La", "2c", 0, 0, 0.5]], "relaxed_in": "r²SCAN", "starting_structure": "a calculated one from the Alexandria database"}, "ground_state": {"method": "r²SCAN", "program": "dft", "energy_above_hull_meV_per_atom": 45, "magnetic_order": "antiferromagnetic"}, "notes_on_the_results": {"notes": ["The plasma frequency is 1.32 eV at 5° from a, 1.26 at 5° from the normal to the ab plane and 1.16 along b, with a root mean square of 1.25. On their own k-mesh, these sums have 0.87 states per eV and atom at the Fermi level.", "The resistivity times λ is 54.0 × 10⁻¹⁶ Ω m² at 8° from [10−1], 58.8 at 17° from [101] and 68.4 along b, with a harmonic mean of 59.8.", "The remaining notes are on the crystal's structure and ground state.", "In its magnetic order, a distortion strains the crystal by up to 0.4% and shifts atoms by up to 0.02 Å, which is averaged out in the structure that is given."]}, "run_times": {"this_property": ["r²SCAN single point with band energies, 14 runs (16 atoms, 140 k-points, spin-polarised): from 2.0 min (bands at 58 k-points) to 4.3 min (bands at 757 k-points) on 16 vCPUs (AMD EPYC), summing to 49 min.", "BoltzTraP2, band interpolation and Boltzmann transport, 4 runs (16 atoms, 24 bands): from 3 s (58 irreducible k-points) to 9 s (1,262 irreducible k-points) on 4 vCPUs (AMD EPYC), summing to 21 s.", "BoltzTraP2, band interpolation and Boltzmann transport (16 atoms, 24 bands, 3,782 irreducible k-points): 35 s on 32 vCPUs (Intel Xeon).", "Together these used 13 vCPU-hours."]}}